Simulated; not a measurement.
{"film": "amorphous In–Ga–Zn oxide (In:Ga:Zn = 2:3:1)", "defect": "one added H", "method": "Plane-wave PAW DFT in VASP 6.6.1, with the potentials In_d, Ga_d_GW, Zn, O and H, at 450 eV, in a periodic amorphous cell of about 72 metal atoms, made self-consistent at the one k-point (¼, ¼, ¼). Each run begins with a rough one in PBEsol, which in a charged cell gives a BRMIX warning, as it starts from neutral atoms. Every run is a single point at a structure that r²SCAN relaxed in our DFT code, in a cell that a learned potential had quenched. A defect's structure is a minimum from a search about one site. It needn't be the lowest there, nor its charge the stable one. The cell has one defect for about 100 O, and a uniform background cancels any charge. Its O are matched to the perfect film's by the least movement, which also names any vacant site, and a distance from the defect is from the nearest of that site and its H. The O K edge is the absorption of X-rays by one O's 1s electron, in the dipole approximation, as the mean of three polarisations. The cell is made self-consistent, without spin, with a whole 1s electron or half of one taken from that O and from the cell, in the meta-GGA r²SCAN or LAK. With that density held, the empty levels are found at four special k-points. A line's energy is its level, plus the cost in total energy of the whole hole in the same functional, plus one constant for each method, which puts crystalline ZnO's highest peak at 537.6 eV, the median of seven published spectra, which span 1.1 eV. Lines are Gaussians, 1 eV wide at half height, and there are no vibrations or excitations of a second electron. Everything is for 528 to 548 eV. The edge is where the cross-section first reaches 0.25 Mb, the mean energy is weighted by it, and a peak is a maximum that stands out by 3% of the highest. An initial-state shift is the depth of r²SCAN's 1s level with no hole, less the mean in the perfect cell. For that, the levels of the half of the atoms that lie furthest from the defect are aligned with the perfect cell's. The O is the hydroxyl's, or at a vacancy the one within 4 Å whose level the vacancy changes most, up or down. It's compared with the O at the same site of the perfect film. A film's spectrum would be the mean over all its O. The initial-state shifts aren't corrected for the charged defect's periodic images or background. In, Ga and Zn count as bonded to O within 2.65, 2.35 and 2.5 Å, and to H within 2.45, 2.2 and 2.25, and H to O within 1.3. Sites with no such form, which can be most of them, give no value. Two sites that lead to one form count once, and a quantity is over those that have it in all its methods.", "film's_making": "The film is modelled by 8 cubic, periodic and stoichiometric cells of 174 atoms, with no surface and no hydrogen of their own. A learned potential cooled each from a melt, at 10 K/ps from 1,900 to 700 K, at no pressure. r²SCAN relaxed the cells to zero pressure, though a cube keeps a shear stress of about 1 GPa, and aged them: it put a vacancy (neutral, and +2) or a proton at each O, or a hydride beside each metal atom, relaxed, undid that and relaxed again, and kept any form that was over 0.04 eV lower with no O–O or metal–metal bond. A wider search can still find lower ones. A sputtered or ALD film isn't made so, and its structure may differ.", "known_errors": "At three sites in r²SCAN with a whole hole, a 3×3×3 mesh in place of the four k-points changed the cross-section by 1% on average, and moved the edge and peaks by at most 0.1 eV, though a faint peak can come or go. No larger cell was tried, and no second code has repeated a spectrum.", "lab_check": "Six measured peaks of crystalline β-Ga₂O₃, In₂O₃ and Mg(OH)₂ were compared with our nearest ones. On the scale that we had fixed beforehand, from the highest peaks of ZnO and MgO, r²SCAN's with a whole hole were 1.0 eV off on average, or 30% of the peaks' spacing, which misses our bar of 15%. That matched different peaks of MgO, so after seeing the spectra we set the scale here on ZnO alone. On it the miss is 0.5 eV (15%) with a whole hole in either functional, which is no fresh test. Half a hole does as well on the oxides, but gives no separate first peak in the hydroxide. The heights weren't checked, and we found no measured spectrum of a film like these or of a defect.", "summary_of": "O K edges", "density_g/cm³": 5.81, "cells": 8, "the change from the perfect film in the edge of a hydroxyl's O at charge +1, in eV": {"values": 34, "how_many_of_those_are_of_a_form_that": {"leaves a lasting rearrangement of the film": 9, "lies over another that a wider search found at its site": 4, "relaxes to another structure in HSE06": 1}, "mean": {"r²SCAN, whole hole": 1.93, "r²SCAN, half a hole": 2.03, "LAK, whole hole": 2.01}, "standard_deviation": {"r²SCAN, whole hole": 0.34, "r²SCAN, half a hole": 0.34, "LAK, whole hole": 0.37}, "least": {"r²SCAN, whole hole": 1.22, "r²SCAN, half a hole": 1.33, "LAK, whole hole": 1.31}, "most": {"r²SCAN, whole hole": 2.57, "r²SCAN, half a hole": 2.5, "LAK, whole hole": 2.67}, "mean_by_the_atom's_neighbours,_or_for_a_hydroxyl's_H_by_its_O's": {"Ga2 (4 values)": {"r²SCAN, whole hole": 1.72, "r²SCAN, half a hole": 1.86, "LAK, whole hole": 1.67}, "In2Zn (3 values)": {"r²SCAN, whole hole": 2.0, "r²SCAN, half a hole": 1.96, "LAK, whole hole": 2.1}, "In3 (6 values)": {"r²SCAN, whole hole": 2.17, "r²SCAN, half a hole": 2.22, "LAK, whole hole": 2.32}, "InGa (9 values)": {"r²SCAN, whole hole": 1.91, "r²SCAN, half a hole": 2.05, "LAK, whole hole": 2.02}, "InGa2 (3 values)": {"r²SCAN, whole hole": 2.12, "r²SCAN, half a hole": 2.15, "LAK, whole hole": 2.21}, "InGaZn (4 values)": {"r²SCAN, whole hole": 1.89, "r²SCAN, half a hole": 2.08, "LAK, whole hole": 1.97}}}, "the change from the perfect film in the mean energy of a hydroxyl's O at charge +1, in eV": {"values": 34, "how_many_of_those_are_of_a_form_that": {"leaves a lasting rearrangement of the film": 9, "lies over another that a wider search found at its site": 4, "relaxes to another structure in HSE06": 1}, "mean": {"r²SCAN, whole hole": 0.93, "r²SCAN, half a hole": 1.36, "LAK, whole hole": 0.95}, "standard_deviation": {"r²SCAN, whole hole": 0.28, "r²SCAN, half a hole": 0.29, "LAK, whole hole": 0.29}, "least": {"r²SCAN, whole hole": 0.42, "r²SCAN, half a hole": 0.89, "LAK, whole hole": 0.44}, "most": {"r²SCAN, whole hole": 1.58, "r²SCAN, half a hole": 2.03, "LAK, whole hole": 1.65}, "mean_by_the_atom's_neighbours,_or_for_a_hydroxyl's_H_by_its_O's": {"Ga2 (4 values)": {"r²SCAN, whole hole": 0.92, "r²SCAN, half a hole": 1.25, "LAK, whole hole": 0.92}, "In2Zn (3 values)": {"r²SCAN, whole hole": 1.11, "r²SCAN, half a hole": 1.54, "LAK, whole hole": 1.14}, "In3 (6 values)": {"r²SCAN, whole hole": 0.92, "r²SCAN, half a hole": 1.45, "LAK, whole hole": 0.94}, "InGa (9 values)": {"r²SCAN, whole hole": 0.9, "r²SCAN, half a hole": 1.36, "LAK, whole hole": 0.94}, "InGa2 (3 values)": {"r²SCAN, whole hole": 1.19, "r²SCAN, half a hole": 1.54, "LAK, whole hole": 1.22}, "InGaZn (4 values)": {"r²SCAN, whole hole": 0.82, "r²SCAN, half a hole": 1.22, "LAK, whole hole": 0.83}}}, "the edge of a hydroxyl's O at charge +1, in eV": {"values": 34, "how_many_of_those_are_of_a_form_that": {"leaves a lasting rearrangement of the film": 9, "lies over another that a wider search found at its site": 4, "relaxes to another structure in HSE06": 1}, "mean": {"r²SCAN, whole hole": 533.67, "r²SCAN, half a hole": 533.76, "LAK, whole hole": 533.72}, "standard_deviation": {"r²SCAN, whole hole": 0.39, "r²SCAN, half a hole": 0.54, "LAK, whole hole": 0.37}, "least": {"r²SCAN, whole hole": 533.01, "r²SCAN, half a hole": 532.84, "LAK, whole hole": 533.1}, "most": {"r²SCAN, whole hole": 534.59, "r²SCAN, half a hole": 535.07, "LAK, whole hole": 534.64}, "mean_by_the_atom's_neighbours,_or_for_a_hydroxyl's_H_by_its_O's": {"Ga2 (4 values)": {"r²SCAN, whole hole": 534.0, "r²SCAN, half a hole": 534.32, "LAK, whole hole": 533.91}, "In2Zn (3 values)": {"r²SCAN, whole hole": 533.17, "r²SCAN, half a hole": 533.02, "LAK, whole hole": 533.23}, "In3 (6 values)": {"r²SCAN, whole hole": 533.37, "r²SCAN, half a hole": 533.29, "LAK, whole hole": 533.47}, "InGa (9 values)": {"r²SCAN, whole hole": 533.65, "r²SCAN, half a hole": 533.78, "LAK, whole hole": 533.72}, "InGa2 (3 values)": {"r²SCAN, whole hole": 534.13, "r²SCAN, half a hole": 534.2, "LAK, whole hole": 534.2}, "InGaZn (4 values)": {"r²SCAN, whole hole": 533.62, "r²SCAN, half a hole": 533.62, "LAK, whole hole": 533.66}}}, "the mean energy of a hydroxyl's O at charge +1, in eV": {"values": 34, "how_many_of_those_are_of_a_form_that": {"leaves a lasting rearrangement of the film": 9, "lies over another that a wider search found at its site": 4, "relaxes to another structure in HSE06": 1}, "mean": {"r²SCAN, whole hole": 539.46, "r²SCAN, half a hole": 540.17, "LAK, whole hole": 539.46}, "standard_deviation": {"r²SCAN, whole hole": 0.35, "r²SCAN, half a hole": 0.37, "LAK, whole hole": 0.37}, "least": {"r²SCAN, whole hole": 538.87, "r²SCAN, half a hole": 539.5, "LAK, whole hole": 538.85}, "most": {"r²SCAN, whole hole": 540.13, "r²SCAN, half a hole": 540.87, "LAK, whole hole": 540.17}, "mean_by_the_atom's_neighbours,_or_for_a_hydroxyl's_H_by_its_O's": {"Ga2 (4 values)": {"r²SCAN, whole hole": 539.55, "r²SCAN, half a hole": 540.35, "LAK, whole hole": 539.52}, "In2Zn (3 values)": {"r²SCAN, whole hole": 539.54, "r²SCAN, half a hole": 540.14, "LAK, whole hole": 539.51}, "In3 (6 values)": {"r²SCAN, whole hole": 539.13, "r²SCAN, half a hole": 539.77, "LAK, whole hole": 539.14}, "InGa (9 values)": {"r²SCAN, whole hole": 539.48, "r²SCAN, half a hole": 540.24, "LAK, whole hole": 539.49}, "InGa2 (3 values)": {"r²SCAN, whole hole": 539.94, "r²SCAN, half a hole": 540.66, "LAK, whole hole": 539.97}, "InGaZn (4 values)": {"r²SCAN, whole hole": 539.41, "r²SCAN, half a hole": 540.1, "LAK, whole hole": 539.4}}}}